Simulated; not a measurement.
{"formula": "AgBiCr2O8", "space_group": "I-4", "property": "point defect", "of": {"defect": "interstitial Cr"}, "method": {"name": "HSE06 supercell at one k-point, with the atoms held where r²SCAN left them after a search in PBEsol, and corrected for its size", "program": "VASP 6.6.1, with our DFT code for the band gap and the permittivities, and pydefect 0.10.1 for the correction"}, "notes": ["Charges from +6 to 0 were calculated, in a supercell of 60 atoms whose images lie 9.9 Å apart. There, at one mean-value k-point, away from Γ, VASP relaxed 40 defect structures with PBEsol, and then, with r²SCAN, the best at each charge that the defect held. A relaxation stops, often at its first step in the second functional, once it is predicted to gain under 4 meV more in the first or 8 meV in the second, and that gain is counted. One that runs out of steps may have up to 50 meV left. The size correction (after Kumagai and Oba) uses a static permittivity taken as 139 to over 200 by axis. In our DFT code's perturbation theory with r²SCAN a polar vibration is imaginary, at 24i cm⁻¹, so the crystal has no static permittivity of its own, and that vibration is taken as real and very soft.", "Only its likeliest places were calculated, so a lower one may have been missed. Only the nearest neighbours are listed, so longer bonds may be left out.", "In such a compound of Bi and Cr, HSE06's gap may be too wide as well as too narrow, and the levels' depths err with it.", "The remaining notes are on the crystal's structure and ground state.", "The gap in r²SCAN is typically 20 to 30% too narrow, by our tests.", "With spin–orbit coupling a gap in r²SCAN is usually too narrow, so it needn't be nearer the real one than the gap without."], "caution": "Some of these results are doubtful; see the notes after them.", "structure": {"cell": {"a": 5.069, "c": 11.626}, "sites": [["Ag", "2a", 0, 0, 0], ["Bi", "2c", 0, 0.5, 0.25], ["Cr", "2b", 0, 0, 0.5], ["Cr", "2d", 0, 0.5, 0.75], ["O", "8g", 0.1232, 0.2398, 0.4201], ["O", "8g", 0.1295, 0.7435, 0.8259]], "relaxed_in": "r²SCAN", "starting_structure": "a measured one from the Crystallography Open Database"}, "values": {"host_band_gap_eV": 2.54, "stable_charges": null, "transition_levels": [{"charges": "+5/+2", "above_valence_band_eV": null, "below_conduction_band_eV": null}, {"charges": "+2/+1", "above_valence_band_eV": null, "below_conduction_band_eV": null}, {"charges": "+1/0", "above_valence_band_eV": null, "below_conduction_band_eV": null}]}, "ground_state": {"method": "r²SCAN", "program": "our DFT code", "energy_above_hull_meV_per_atom": 0, "magnetic_order": "none"}, "notes_on_the_results": {"notes": ["By its imaginary polar vibration the perfect crystal would distort at 0 K, and these numbers are for the undistorted form.", "VASP then ran HSE06 on seven of the defect's structures and on the perfect cell, with the atoms held. Those are the states that were stable in r²SCAN or might become so, with any other spin that lay lowest in PBEsol but that neither of the two could hold, and the hybrid hasn't tested any other charge. The valence-band top is the perfect cell's highest level, moved by r²SCAN's step from its k-point to the true top, and the gap of 2.5 eV is HSE06's by our DFT code. These values leave out spin–orbit coupling, which narrows the ground state's gap by 0.21 eV.", "As the Fermi level rises through the gap, the defect's charge seems to go from +5 to +2, then +1, then 0. (+5/+2) isn't settled, and came out 1.05 eV above the valence-band top and 1.49 eV below the conduction-band bottom. It takes more than one electron at once (negative U), and there the charge +4 lies 0.07 eV higher and +3 lies 0.17 eV higher. (+2/+1) isn't settled, and came out 1.27 eV above the valence-band top and 1.28 eV below the conduction-band bottom. (+1/0) isn't settled, and came out 1.42 eV above the valence-band top and 1.12 eV below the conduction-band bottom. No negative state was found to be stable in the gap.", "Counting from the valence-band top, the study from r²SCAN's energies, in the same gap, has (+6/+5) at 0.07 eV; (+5/+2) at 1.37 eV; (+2/+1) at 1.73 eV; (+1/0) at 1.82 eV.", "At a charge of +5, with one unpaired electron and 61% of the atoms' spin on two Cr, it has 4 O at 1.60 to 1.88 Å, and one Cr atom has moved 0.9 Å away from it. At a charge of +2, with two unpaired electrons and 67% of the atoms' spin on one Cr, it has 6 O at 1.91 to 2.05 Å. At a charge of +1, with one unpaired electron and 52% of the atoms' spin on one Cr, it has 6 O at 1.95 to 2.06 Å. At a charge of 0, with four unpaired electrons and 43% of the atoms' spin on one Cr, it has 6 O at 1.95 to 2.02 Å.", "At a charge of +4, HSE06 leaves a force of 1.2 eV/Å, net of any in the perfect cell, on an atom of a localised state that misses being stable by 0.07 eV, so that state might gain up to some tenths of an eV by relaxing.", "At a charge of +6 at least one starting structure didn't settle, or rearranged the whole cell, and is left out. Where Cr has a partly filled d or f shell, its levels are less sure, since its structures and spins come from semilocal functionals, and a hybrid too can misplace such a shell. At a charge of +1 the host's own atoms have taken moments in the hybrid, which the runs without spin lack. That can make it far too stable, so these levels and energies can't be trusted. No run was made at a negative charge, since the search stops where PBEsol shows no level of the defect's own for more electrons, so such a state isn't ruled out. At a charge of +5 the correction for the cell's size is 1.2 eV. It takes the charge as a point, and hasn't been tested here at so high a charge, so what rests on that state is less sure than usual.", "In r²SCAN another spin lay about as low at a charge of +6, +2 and +1. The hybrid may not have been run with that spin, so such a charge may be more stable than it seems here."], "on_the_method": {"known_error": "This sort of defect wasn't checked systematically, but donors' levels deeper than 0.1 eV were 0.3 eV from measured ones on average, and anion vacancies' 0.5 eV."}}, "run_times": {"this_property": ["Our DFT code, r²SCAN single point (12 atoms, 75 k-points): 8 s on 4 vCPUs (Intel Xeon).", "Our DFT code, HSE06 single point with band energies (12 atoms, 75 k-points, bands at 5 k-points): 2.1 min on 16 vCPUs (Intel Xeon).", "Our DFT code, r²SCAN single point with band energies (12 atoms, 128 k-points, bands at 4 k-points): 11 s on 4 vCPUs (Intel Xeon).", "Our DFT code, r²SCAN DFPT Γ-point phonons, permittivity and Born charges with their ground state (12 atoms, 128 k-points, further k-points of its own for the field's response): 30 s on 16 vCPUs (AMD EPYC).", "Our DFT code, r²SCAN DFPT Γ-point phonons with their ground state (12 atoms, 432 k-points): 62 s on 16 vCPUs (AMD EPYC).", "pydefect, finite-size charge corrections, 55 runs: 2 to 5 s each on 4 vCPUs, summing to 2.4 min.", "Its runs, timed or not, include those on the perfect crystal, and the semilocal search for the defect's structures."]}}